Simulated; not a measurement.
{"formula": "K2LiGeCl5", "space_group": "Cmc2_1", "property": "effective masses", "method": {"name": "r²SCAN+rVV10 without spin–orbit coupling or phonons, as the bare bands' conductivity masses, averaged over each edge's carriers at 300 K", "program": "The DFT code and BoltzTraP2 26.3.1", "known_error": "In our tests against HSE06 with spin–orbit coupling, r²SCAN's mean masses were 8% off for the electrons of 12 semiconductors and 13% off for the holes of nine, which were mostly too light."}, "notes": ["A carrier's mass is the harmonic mean over directions.", "The distance to the next band is the least at one k-point, among the states within 0.1 eV of the edge.", "Values are capped at 50 mₑ. A heavier mass is only rough, and the interpolation's noise can make it far too light.", "Coordinates of k are in the reciprocal axes of the conventional cell.", "The remaining notes are on the crystal's structure and ground state.", "The gap of a halide in r²SCAN+rVV10 is typically 25 to 35% too narrow, by our tests."], "values": {"electron_mass_mₑ": 2.2, "electron_masses_by_direction_mₑ": {"along a": 1.3, "along c": 1.8, "along b": "over 50"}, "electron_density_of_states_mass_mₑ": 3.6, "effective_density_of_conduction_states_at_300_K_per_cm3": 1.7e+20, "conduction_bottom_at": "zone-boundary point k = (0.5, 0.5, 0)", "distance_to_the_next_conduction_band_eV": 0.05, "hole_mass_mₑ": 2.3, "hole_masses_by_direction_mₑ": {"along c": 1.4, "along a": 1.8, "along b": "over 50"}, "hole_density_of_states_mass_mₑ": 3.7, "effective_density_of_valence_states_at_300_K_per_cm3": 1.8e+20, "valence_top_at": "zone-boundary point k = (0.5, 0.5, 0)", "distance_to_the_next_valence_band_eV": 0.13}, "structure": {"cell": {"a": 4.21, "b": 17.401, "c": 12.825}, "sites": [["K", "4a", 0, 0.1008, 0], ["K", "4a", 0, 0.15, 0.3554], ["Li", "4a", 0, 0.2286, 0.6061], ["Ge", "4a", 0, 0.4554, 0.2236], ["Cl", "4a", 0, 0.0824, 0.6143], ["Cl", "4a", 0, 0.2748, 0.0074], ["Cl", "4a", 0, 0.3355, 0.3028], ["Cl", "4a", 0, 0.3553, 0.6725], ["Cl", "4a", 0, 0.4859, 0.9045]], "relaxed_in": "r²SCAN+rVV10", "starting_structure": "a calculated one from the Alexandria database"}, "ground_state": {"method": "r²SCAN+rVV10", "program": "dft", "energy_above_hull_meV_per_atom": 77, "magnetic_order": "none"}, "notes_on_the_results": {"notes": ["Electrons, whose edge lies at the zone-boundary point k = (0.5, 0.5, 0): 1.29 mₑ along a, 1.77 along c and 390 along b, with a harmonic mean of 2.23. Their density-of-states mass, with all bands and valleys, is 3.63 mₑ. At the edge's own wavevector, the next band lies 0.25 eV higher. Among the states within 0.1 eV of the edge, that vertical distance falls to about 0.05 eV.", "Holes, whose edge lies at the zone-boundary point k = (0.5, 0.5, 0): 1.36 mₑ along c, 1.82 along a and 63 along b, with a harmonic mean of 2.30. Their density-of-states mass, with all bands and valleys, is 3.75 mₑ. At the edge's own wavevector, the next band lies 0.33 eV lower. Among the states within 0.1 eV of the edge, that vertical distance falls to about 0.13 eV."]}, "run_times": {"this_property": ["r²SCAN+rVV10 single point with band energies, 6 runs (18 atoms, 24 k-points): from 9 s (bands at 28 k-points) to 2.4 min (bands at 320 k-points) on 16 vCPUs (Intel Xeon), summing to 7.7 min.", "r²SCAN+rVV10 single point with band energies (18 atoms, 24 k-points, bands at 2 k-points): 20 s on 4 vCPUs (Intel Xeon).", "BoltzTraP2, band interpolation and Boltzmann transport (18 atoms, 4 bands, 422 irreducible k-points): 15 s on 4 vCPUs (AMD EPYC).", "Together these used 2.1 vCPU-hours."]}}